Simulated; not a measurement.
{"formula": "NaYbAsS4", "space_group": "Ama2", "property": "relaxed structure and formation energy", "method": {"name": "r²SCAN", "program": "dft", "known_error": "On compounds other than oxides and halides in our tests, it missed measured formation enthalpies by 0.06 eV per atom and volumes by 1.6% on average. Its competing phases and elements may have used any of our builds. Put on one zero, their energies agreed within 0.13 meV per atom in nine of ten, but about one magnetic run in fifty ended in another state."}, "notes": ["A learned potential took the relaxation's first steps, and DFT finished it. No distortion of lower symmetry was looked for, except any that an order of spins or orbitals brings, so the crystal may be unstable against one.", "The hull is built from a list of measured and predicted phases of these elements, in the same method. Most of those were relaxed by a learned potential and then loosely by DFT, which in a few left the potential's cell as it was.", "A label such as S1 counts that element's sites, in the structure's order.", "Our list of phases has no other structure of this formula, so none was compared.", "r²SCAN binds trivalent Yb too weakly, by about 0.6 eV for each Yb atom beyond its usual error, and divalent YbCl₂ by 0.4, in our tests against measurement."], "caution": "Some of these results are doubtful; see the notes after them.", "structure": {"cell": {"a": 9.519, "b": 9.735, "c": 6.87}, "sites": [["Na", "4b", 0.25, 0.1855, 0], ["Yb", "4a", 0, 0, 0.4423], ["As", "4b", 0.25, 0.2784, 0.4819], ["S", "4b", 0.25, 0.0766, 0.6303], ["S", "4b", 0.25, 0.4349, 0.7185], ["S", "8c", 0.0604, 0.2781, 0.302]], "relaxed_in": "r²SCAN", "before_relaxation": {"source": "a guess, made by putting other elements into another crystal's structure, and relaxing or resizing it with learned potentials", "space_group": "Ama2", "cell": {"a": 9.583, "b": 9.715, "c": 6.761}, "sites": [["Na", "4b", 0.25, 0.1824, 0], ["Yb", "4a", 0, 0, 0.4432], ["As", "4b", 0.25, 0.2782, 0.4784], ["S", "4b", 0.25, 0.0766, 0.6276], ["S", "4b", 0.25, 0.4316, 0.7229], ["S", "8c", 0.0619, 0.2786, 0.296]]}}, "values": {"formation_energy_eV_per_atom": -1.085, "energy_above_hull_meV_per_atom": 91, "cohesive_energy_eV_per_atom": 3.63, "band_gap_eV": 0.1, "gap_is_direct": true, "least_direct_gap_eV": 0.1, "density_g_per_cm3": 4.17, "volume_Å3_per_atom": 22.73, "magnetic_order": "none", "formation_energy_with_spin_orbit_eV_per_atom": -1.082, "band_gap_with_spin_orbit_eV": 0.0, "states_at_fermi_level_with_spin_orbit_per_eV_per_atom": null, "dimensions_of_bonding": 3, "is_polar": true, "nearest_neighbours_Å": {"As–S": 2.19, "Na–S": 2.75, "Yb–S": 2.81}, "neighbours": {"Na": "7 S at 2.75 to 3.27 Å [1 more S at 3.91 Å]", "Yb": "8 S (6 at 2.81 to 2.93 and 2 at 3.33 Å) [YbS₈ triangular dodecahedron]", "As": "4 S (2 at 2.19, 1 at 2.21 and 1 at 2.23 Å) [AsS₄ tetrahedron, angles 105 to 114°]", "S1": "1 As at 2.21 Å, 1 Na at 2.75 Å and 2 Yb at 2.81 Å", "S2": "1 As at 2.23 Å, 2 Na at 2.86 and 3.10 Å and 2 Yb at 2.90 Å", "S3": "1 As at 2.19 Å, 2 Na at 2.89 and 3.27 Å and 2 Yb at 2.93 and 3.33 Å"}, "shortest_distances_of_other_pairs_Å": {"Na–As": 3.43, "Yb–As": 3.62, "Na–Yb": 3.9}, "lowest_mixture_of_other_formulas": [{"formula": "NaYb2S3", "space_group": "Immm", "share_of_atoms": 0.429, "formation_energy_eV_per_atom": -2.198, "structure_is_by_analogy": true}, {"formula": "NaAsS2", "space_group": "P2_1/c", "share_of_atoms": 0.286, "formation_energy_eV_per_atom": -0.716, "structure_is_from": "the Materials Project"}, {"formula": "As2S3", "space_group": "P2_1/c", "share_of_atoms": 0.179, "formation_energy_eV_per_atom": -0.168, "structure_is_from": "the Materials Project"}, {"formula": "S", "share_of_atoms": 0.107}], "energy_above_that_mixture_meV_per_atom": 91}, "notes_on_the_results": {"notes": ["The values with spin–orbit coupling rest on a further run, with no atom moved. All the others leave it out. The states vary steeply with energy near the Fermi level, so their average can be far from the density at that level itself.", "With a gap as narrow as this crystal's, r²SCAN can put the wrong valley lowest, as it does in Ge.", "Through its 7 S, Na shares faces with 2 Yb, edges with 4 Yb and 2 As, and corners with 6 Na and 3 As. Through its 8 S, Yb shares faces with 2 Na, edges with 4 Na, 2 Yb and 2 As, and corners with 4 Yb and 4 As. Through its 4 S, As shares edges with 2 Na and 2 Yb, and corners with 3 Na and 4 Yb.", "The formation energy is relative to bcc Na, fcc Yb, black As (not its usual form) and orthorhombic S₈.", "The relaxed crystal is itself among the listed phases, one built by analogy with a form of NaEuAsS₄.", "No moments survive from a start with parallel spins.", "The band gap is direct, at the zone-boundary point k = (0, 1, 0). r²SCAN puts ytterbium's filled 4f states too high, so the real gap may be much wider than r²SCAN's. Here k is in the reciprocal axes of the conventional cell.", "With spin–orbit coupling any gap is at most 0.03 eV."]}, "run_times": {"relaxation_and_ground_state": ["The learned potential PET-MAD, first guess at the structure, which DFT may not use (14 atoms): 13 s on 4 vCPUs (Intel Xeon).", "r²SCAN single point, 4 runs (14 atoms): from 23 s (96 k-points) to 41 s (32 k-points, spin-polarised) on 4 vCPUs (Intel Xeon), summing to 2.2 min.", "r²SCAN single point, 2 runs (14 atoms): 13 s (108 k-points, spin-polarised, light settings) and 29 s (288 k-points) on 16 vCPUs (Intel Xeon).", "r²SCAN relaxation (14 atoms, 63 k-points, 7 steps): 19 s on 16 vCPUs (Intel Xeon).", "r²SCAN single point with band energies, 3 runs (14 atoms, 144 k-points): from 8 s (bands at 53 k-points) to 36 s (bands at 178 k-points) on 16 vCPUs, summing to 65 s.", "r²SCAN+SOC single point with band energies (14 atoms, 96 k-points, bands at 12 k-points): 45 s on 16 vCPUs (Intel Xeon).", "r²SCAN+SOC single point with density of states (14 atoms, 63 k-points, 504-point k-mesh for the density of states): 4.1 min on 16 vCPUs (Intel Xeon).", "Together these used 2.0 vCPU-hours."]}}